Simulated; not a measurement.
{"formula": "Ca3Mo2Si3O12", "space_group": "Ia-3d", "property": "infrared spectrum", "method": {"name": "PBEsol+U (U = 4.38 eV on Mo), from the harmonic vibrations at Γ and the Born charges", "program": "dft", "known_error": "In our tests of r²SCAN on 200 measured infrared and Raman lines of 41 crystals, half of the frequencies were within 1.6% and nine in ten within 7%, soft ones worst, but no intensity was compared with a measurement; none of those tests was in PBEsol+U."}, "notes": ["By symmetry, the optical modes are 3A1g + 8Eg + 14T2g, seen in Raman spectra alone; 17T1u, seen in infrared spectra alone; and 5A1u + 5A2g + 5A2u + 10Eu + 14T1g + 16T2u, seen in neither.", "The lines are at their harmonic, transverse frequencies. Stability away from Γ wasn't calculated. Only some are described one by one, mostly the strongest. Intensities are areas, averaged over directions and for a mole of the formula as it's written. A relative one has the largest as 100, and is null where symmetry forbids the line. Only the main shares of the kinetic energy are given. A line with no motion named may still stretch bonds.", "The remaining notes are on the crystal's structure and ground state.", "The gap in r²SCAN+U may be too narrow, but a U on Mo or W can also open a gap in a crystal that is really a metal.", "r²SCAN+U can choose the wrong magnetic order, or give one to a crystal that really has none."], "values": {"infrared_active_lines": 17, "strongest_line_cm-1": 809, "its_intensity_km_per_mol": 5337, "total_intensity_km_per_mol": 15757, "highest_polar_longitudinal_frequency_cm-1": 960, "lines": [{"frequency_cm-1": 116, "symmetry": "T1u", "relative_intensity": 0, "raman_active": false, "kinetic_energy": "Ca 39%, Mo 39%, O 19%"}, {"frequency_cm-1": 174, "symmetry": "T1u", "relative_intensity": 8, "raman_active": false, "kinetic_energy": "Ca 79%"}, {"frequency_cm-1": 299, "symmetry": "T1u", "relative_intensity": 30, "raman_active": false, "kinetic_energy": "O 59%, Ca 22%"}, {"frequency_cm-1": 347, "symmetry": "T1u", "relative_intensity": 25, "raman_active": false, "kinetic_energy": "O 53%, Mo 27%"}, {"frequency_cm-1": 400, "symmetry": "T1u", "relative_intensity": 17, "raman_active": false, "kinetic_energy": "O 93%", "motion": "bends SiO₄ groups"}, {"frequency_cm-1": 508, "symmetry": "T1u", "relative_intensity": 26, "raman_active": false, "kinetic_energy": "O 68%, Si 20%", "motion": "bends SiO₄ groups"}, {"frequency_cm-1": 809, "symmetry": "T1u", "relative_intensity": 100, "raman_active": false, "kinetic_energy": "O 59%, Si 41%", "motion": "stretches Si–O antisymmetrically"}, {"frequency_cm-1": 815, "symmetry": "T1u", "relative_intensity": 23, "raman_active": false, "kinetic_energy": "O 59%, Si 41%", "motion": "stretches Si–O antisymmetrically"}, {"frequency_cm-1": 870, "symmetry": "T1u", "relative_intensity": 57, "raman_active": false, "kinetic_energy": "O 55%, Si 45%", "motion": "stretches Si–O antisymmetrically"}, {"frequency_cm-1": 977, "symmetry": "T2g", "relative_intensity": null, "raman_active": true, "kinetic_energy": "O 60%, Si 40%", "motion": "stretches Si–O antisymmetrically"}], "all_absorbing_lines_cm-1": [116, 124, 174, 184, 199, 264, 285, 299, 332, 347, 400, 479, 508, 570, 809, 815, 870], "their_relative_intensities": [1, 0, 8, 4, 0, 0, 4, 30, 0, 25, 17, 0, 26, 0, 100, 23, 57]}, "structure": {"cell": {"a": 12.285}, "sites": [["Ca", "24c", 0.125, 0, 0.25], ["Mo", "16a", 0, 0, 0], ["Si", "24d", 0.375, 0, 0.25], ["O", "96h", 0.0409, 0.0518, 0.6599]], "relaxed_in": "r²SCAN+U (U = 2.7 eV on Mo)", "starting_structure": "a calculated one from the Alexandria database"}, "ground_state": {"method": "r²SCAN+U", "program": "dft", "energy_above_hull_meV_per_atom": 0, "magnetic_order": "antiferromagnetic"}, "notes_on_the_results": {"notes": ["Perturbation theory here doesn't take r²SCAN+U with spin, so the crystal was relaxed again in PBEsol+U, with a U of 4.38 eV on Mo. These results are for that crystal, and the structure that is given is the one from which it began. The new cell is 0.8% smaller, and its gap on the k-mesh is 3.31 eV.", "The Born charges, as means over directions and each element's atoms, are 2.51 for Ca, 3.17 for Mo, 3.44 for Si and −2.02 for O. A flat surface's strongest phonon polariton, at which the permittivity is −1, lies at 935 cm⁻¹."]}, "run_times": {"this_property": ["PBEsol+U single point, 2 runs (80 atoms, spin-polarised): 36 s (4×4×4 k-mesh) and 43 s (3×3×3 k-mesh) on 16 vCPUs (AMD EPYC).", "PBEsol+U relaxation (80 atoms, 3×3×3 k-mesh, spin-polarised, 5 steps): 4.2 min on 16 vCPUs (Intel Xeon).", "PBEsol+U single point with band energies, 2 runs (80 atoms, 4×4×4 k-mesh, spin-polarised): 92 s (bands at 4 k-points) and 1.9 min (bands at 8 k-points) on 16 vCPUs (Intel Xeon).", "PBEsol+U DFPT Γ-point phonons, permittivity and Born charges with their ground state (80 atoms, 3×3×3 k-mesh, spin-polarised): 2.0 h on 32 vCPUs (AMD EPYC).", "Together these used 66 vCPU-hours."]}}